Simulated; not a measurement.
{"formula": "In(NO3)3", "space_group": "Cc", "property": "electronic permittivity and Born charges", "method": {"name": "HSE06 perturbation theory, with the ions held, on the structure from r²SCAN", "program": "dft", "known_error": "In our tests of HSE06 on 19 crystals without moments, the electronic permittivity was typically 2% from the measured one, and at worst 35% too low."}, "notes": ["The indices and the reflectance, at normal incidence, hold well below the gap and above the vibrations, and the polarisability is by Clausius and Mossotti's relation. A single permittivity is a mean over directions, and the single index and the reflectance follow from the mean electronic permittivity. The principal indices are listed lowest first, and the birefringence is their spread.", "Tensors have x along a and y in the plane of a and b, and a Born tensor is that of the atom at its site's listed position, with a row for each direction of the field. An element's sites are numbered in the structure's order.", "The structure's stability wasn't tested in HSE06.", "The remaining notes are on the crystal's structure and ground state.", "The gap in r²SCAN is typically 20 to 30% too narrow, by our tests."], "caution": "The crystal's structure or ground state is in some doubt; see the notes after the results.", "values": {"electronic_permittivity": 2.26, "refractive_index": 1.5, "principal_refractive_indices": [1.485, 1.499, 1.524], "birefringence": 0.038, "reflectance_below_the_gap": 0.04, "electronic_polarisability_Å3_per_formula_unit": 13.8, "electronic_permittivity_tensor": [[2.21, 0, 0.02], [0, 2.25, 0], [0.02, 0, 2.32]], "born_charges_e": [{"site": "In", "mean": 3.59, "tensor": [[3.6, -0.39, -0.01], [0.61, 3.28, -0.16], [-0.12, 0.13, 3.9]]}, {"site": "N1", "mean": 2.06, "tensor": [[0.44, 0.6, -0.67], [0.12, 2.95, -0.81], [-0.37, -0.42, 2.79]]}, {"site": "N2", "mean": 2.08, "tensor": [[2.61, -0.74, 1.22], [-0.51, 1.84, 0.72], [1.48, 0.53, 1.8]]}, {"site": "N3", "mean": 2.05, "tensor": [[2.67, 0.07, -0.4], [-0.45, 1.64, 1.55], [-0.71, 1.3, 1.85]]}, {"site": "O1", "mean": -1.28, "tensor": [[-0.62, -0.51, 0.28], [-0.39, -2.14, 0.87], [0.26, 0.85, -1.09]]}, {"site": "O2", "mean": -0.78, "tensor": [[-0.26, 0.08, 0.12], [-0.03, -1.15, 0.2], [0.16, 0.33, -0.93]]}, {"site": "O3", "mean": -1.03, "tensor": [[-1.05, -0.12, -0.66], [-0.14, -0.83, -0.45], [-0.69, -0.47, -1.2]]}, {"site": "O4", "mean": -1.02, "tensor": [[-1.3, 0.58, -0.26], [0.6, -1.11, -0.12], [-0.25, -0.11, -0.64]]}, {"site": "O5", "mean": -1.25, "tensor": [[-1.95, 0.17, -1.04], [0.22, -0.57, -0.08], [-1.14, 0, -1.24]]}, {"site": "O6", "mean": -0.99, "tensor": [[-0.72, -0.07, 0.02], [0.08, -1.1, -0.85], [0.06, -0.71, -1.14]]}, {"site": "O7", "mean": -1.24, "tensor": [[-1.18, 0.53, 0.66], [0.63, -1.16, -1.0], [0.72, -0.85, -1.39]]}, {"site": "O8", "mean": -1.2, "tensor": [[-0.51, -0.29, 0.46], [-0.22, -1.05, 0.8], [0.39, 0.59, -2.06]]}, {"site": "O9", "mean": -0.99, "tensor": [[-1.73, 0.02, 0.28], [0.14, -0.6, -0.29], [0.21, -0.26, -0.64]]}]}, "structure": {"cell": {"a": 13.713, "b": 7.641, "c": 8.842, "beta": 122.23}, "sites": [["In", "4a", 0, 0.2292, 0], ["N", "4a", 0.0294, 0.4918, 0.7616], ["N", "4a", 0.2309, 0.162, 0.1845], ["N", "4a", 0.4321, 0.4388, 0.6996], ["O", "4a", 0.0424, 0.3321, 0.8116], ["O", "4a", 0.0559, 0.3864, 0.3635], ["O", "4a", 0.1615, 0.0593, 0.0649], ["O", "4a", 0.1908, 0.2958, 0.2156], ["O", "4a", 0.3361, 0.1312, 0.2678], ["O", "4a", 0.3648, 0.3312, 0.5858], ["O", "4a", 0.4074, 0.5103, 0.8023], ["O", "4a", 0.4879, 0.0118, 0.5952], ["O", "4a", 0.5246, 0.4723, 0.7075]], "relaxed_in": "r²SCAN", "starting_structure": "a calculated one from the Alexandria database"}, "ground_state": {"method": "r²SCAN", "program": "dft", "energy_above_hull_meV_per_atom": 0, "magnetic_order": "none"}, "notes_on_the_results": {"notes": ["The remaining notes are on the crystal's structure and ground state.", "The crystal's relaxation moved far from the starting structure."]}, "run_times": {"this_property": ["HSE06 single point (26 atoms, 8 k-points): 32 s on 16 vCPUs (AMD EPYC).", "HSE06 DFPT permittivity and Born charges with their ground state (26 atoms, 8 k-points, further k-points of its own for the field's response): 91 s on 16 vCPUs (AMD EPYC).", "Together these used 33 vCPU-minutes."]}}